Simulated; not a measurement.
{"formula": "Na2Ti3O7", "space_group": "P2_1/m", "property": "the optical frequencies, with the atoms that move in each", "method": {"name": "lattice dynamics at Γ, starting from the crystal as relaxed in r²SCAN0", "program": "our DFT code", "run_in": "r²SCAN0", "as_run": ["Our DFT code calculated the vibrations at Γ by perturbation theory in r²SCAN0, for the relaxed crystal. The force constants come from a coarser k-mesh than usual, and are corrected by the change that r²SCAN shows between the two."], "in_general": "The harmonic frequencies at the zone centre of the primitive cell are calculated in the ground state's own method and magnetic order, for a metal or an insulator. They leave out the longitudinal shift, anharmonicity and the rest of the zone, so they can't show that a crystal is stable. Against 15 or more crystals' measurements, r²SCAN's and HSE06's highest frequency was typically 2 or 3% off, more if soft. Our DFT code gives the force constants, or VASP the forces on displaced atoms, from which our own scripts take them. The scripts impose the crystal's symmetry and the acoustic sum rule, and find the modes."}, "notes": ["Our DFT code calculated the vibrations at Γ by perturbation theory in r²SCAN0, for the relaxed crystal. The force constants come from a coarser k-mesh than usual, and are corrected by the change that r²SCAN shows between the two."], "structure": {"cell": {"a": 8.512, "b": 3.761, "c": 9.076, "beta": 101.71}, "sites": [["Na", "2e", -0.0017, 0.25, 0.158], ["Na", "2e", 0.1795, 0.25, 0.586], ["Ti", "2e", 0.5314, 0.25, 0.2805], ["Ti", "2e", 0.6468, 0.25, 0.9847], ["Ti", "2e", 0.7492, 0.25, 0.676], ["O", "2e", 0.3048, 0.25, 0.3174], ["O", "2e", 0.4159, 0.25, 0.0441], ["O", "2e", 0.5158, 0.25, 0.7535], ["O", "2e", 0.65, 0.25, 0.462], ["O", "2e", 0.7179, 0.25, 0.1869], ["O", "2e", 0.8241, 0.25, 0.9084], ["O", "2e", 0.9431, 0.25, 0.6536]], "relaxed_in": "r²SCAN0", "starting_structure": "a measured one from the Crystallography Open Database"}, "values": {"lowest_optical_vibration_at_Γ_in_cm⁻¹": 70, "highest_vibration_at_Γ_without_the_longitudinal_shift_in_cm⁻¹": 957}, "notes_on_the_results": {"notes": ["Optical vibrations at Γ in cm⁻¹, each with the element that has the largest share of its kinetic energy: 70 (87% Na), 71 (92% Na), 105 (43% Na), 117 (81% Na), 118 (57% Ti), 118 (90% Na), 121 (81% Na), 122 (61% Na), 142 (71% Na), 157 (42% O), 157 (64% Na), 159 (54% O), 160 (54% O), 177 (37% Ti), 185 (71% Ti), 200 (62% Na), 206 (59% Na), 207 (58% Ti), 207 (63% Ti), 223 (59% Na), 228 (79% O), 231 (83% O), 238 (46% Na), 240 (37% Ti), 243 (61% O), 266 (36% O), 269 (60% O), 271 (71% O), 272 (67% O), 291 (68% O), 294 (48% Ti), 295 (52% Ti), 296 (87% O), 298 (60% O), 303 (70% O), 311 (69% O), 315 (63% O), 324 (51% O), 330 (79% O), 330 (56% O), 346 (73% O), 355 (53% O), 365 (86% O), 402 (85% O), 402 (83% O), 415 (94% O), 424 (70% O), 455 (87% O), 466 (90% O), 486 (96% O), 493 (89% O), 506 (89% O), 512 (84% O), 524 (86% O), 537 (93% O), 573 (75% O), 591 (75% O), 599 (97% O), 603 (71% O), 645 (98% O), 671 (99% O), 692 (66% O), 715 (68% O), 752 (90% O), 778 (89% O), 852 (79% O), 884 (80% O), 930 (76% O), 957 (82% O). In a polar crystal these are the transverse frequencies.", "Each element's frequency in cm⁻¹, if one of its atoms moved in every primitive cell, all in step, with the other atoms held, as a root mean square over sites and directions: Na 172, Ti 373 and O 488. That leaves out the forces between an atom and its own copies, the nearest 3.8 Å away, so an atom that moved alone could be far faster. The root mean square of all the frequencies at Γ, with the three acoustic ones as zero, is 423 cm⁻¹."]}, "run_times": {"this_calculation": ["Our DFT code, r²SCAN0 DFPT Γ-point phonons with their ground state (24 atoms, 18 k-points): 46 min on 16 vCPUs (AMD EPYC).", "Our DFT code, r²SCAN DFPT Γ-point phonons with their ground state, 2 runs (24 atoms): 4.8 min (18 k-points) and 8.1 min (36 k-points) on 16 vCPUs (AMD EPYC).", "Together these used 16 vCPU-hours."]}}